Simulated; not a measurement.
{"formula": "TeO2", "space_group": "C2/c", "property": "point defect", "of": {"defect": "N on O's site"}, "method": {"name": "r²SCAN+rVV10 supercell at one k-point, searched from several starting structures in PBEsol, corrected for its size, and set against HSE06's band edges", "program": "VASP 6.6.1, with our DFT code for the band edges and the permittivity, and pydefect 0.10.1 for the correction", "known_error": "Twenty-four acceptors' levels were 0.26 eV from measured ones on average, and mostly too deep; formation energies were 0.5 eV off for Schottky and Frenkel pairs, nearly all in halides, and a like calculation of neutral oxygen vacancies was 0.8 eV off."}, "notes": ["Charges from +3 to −1 were calculated, in a supercell of 48 atoms whose images lie 9.5 Å apart. There, at one mean-value k-point, away from Γ, VASP relaxed 14 defect structures with PBEsol, and then, with r²SCAN+rVV10, the best at each charge that the defect held. A relaxation stops, often at its first step in the second functional, once it is predicted to gain under 4 meV more in the first or 8 meV in the second, and that gain is counted. One that runs out of steps may have up to 50 meV left. The size correction (after Kumagai and Oba) uses a static permittivity of 5 to 21 by axis.", "Only the nearest neighbours are listed, so longer bonds may be left out.", "The remaining notes are on the crystal's structure and ground state.", "The gap in r²SCAN+rVV10 is typically 20 to 30% too narrow, by our tests."], "caution": "Some of these results are doubtful; see the notes after them.", "structure": {"cell": {"a": 7.236, "b": 4.925, "c": 5.256, "beta": 101}, "sites": [["Te", "4e", 0, 0.1785, 0.25], ["O", "8f", 0.1559, 0.0791, 0.6155]], "relaxed_in": "r²SCAN+rVV10", "starting_structure": "a calculated one from the Alexandria database"}, "values": {"stable_charges": null, "transition_levels": null, "formation_energy_with_fermi_level_at_valence_band_top_eV": null, "formation_energy_with_fermi_level_in_mid_gap_eV": null}, "ground_state": {"method": "r²SCAN+rVV10", "program": "our DFT code", "energy_above_hull_meV_per_atom": 11, "magnetic_order": "none"}, "notes_on_the_results": {"notes": ["The band edges are HSE06's, by our DFT code, 3.8 eV apart. Aligned by the mean electrostatic potential, HSE06's valence-band top lies 0.49 eV below r²SCAN+rVV10's, and its conduction-band bottom 0.29 eV above r²SCAN+rVV10's, whose gap is 2.99 eV with the supercell's settings. These values leave out spin–orbit coupling, which narrows the ground state's gap by 0.05 eV. Unless it is said below, a deep level stays put while those edges move, so its depth changes by that edge's shift.", "The defect's levels aren't settled, since at a charge of +3 the whole cell rearranged. Started from the same rearrangement, the perfect supercell gains nothing that matters in PBEsol, so the rearrangement is the defect's own, and reaches too far for this cell.", "The study goes on without counting those runs of the defect, so none of the numbers below is settled. That leaves no calculated state at a charge of +3, though one there may be stable. It may lie far lower, so any formation energy below may be far too high, and any charge beyond those that were calculated is a guess. As the Fermi level rises through the gap, the defect's charge goes from +2 to 0, then −1. (+2/0) lies 0.88 eV above the valence-band top and 2.89 eV below the conduction-band bottom. It takes more than one electron at once (negative U), and there the charge +1 lies 0.61 eV higher. (0/−1) lies 0.96 eV above the valence-band top and 2.81 eV below the conduction-band bottom. A missing state could only deepen the acceptor level.", "At a charge of −1, it has 3 Te at 1.95 to 2.32 Å, where O had 2 Te at 1.92 to 2.09 Å. At a charge of 0, with one unpaired electron and 65% of the atoms' spin on one N, it has 3 Te at 2.02 to 2.45 Å, where O had 2 Te at 1.92 to 2.09 Å. At a charge of +2, with one unpaired electron and 91% of the atoms' spin on one N and one O, it has 1 O at 1.34 Å and 1 Te at 2.09 Å, where O had 2 Te at 1.92 to 2.09 Å (of which 1 Te is now 2.83 Å away), and lies 1.8 Å off the site, and one O atom has moved 1.7 Å towards the defect's site.", "Formation energy, not settled: 2.91 eV with the Fermi level in mid-gap (2.08 eV at the valence-band top and 1.02 eV at the conduction-band bottom), under the conditions of growth that favour the defect most, with chemical potentials, counted from the elements at 0 K, of −1.03 eV for N and −1.67 eV for O, in equilibrium with N₂ gas at 1000 K and 1 bar and elemental Te.", "At a charge of 0 the defect can capture an electron from the conduction-band bottom, which frees 2.81 eV. Its luminescence isn't settled, since its levels aren't, so these numbers are only for information. The atoms then move, by 2.7 amu^½ Å in mass-weighted distance, and give 0.76 eV to phonons, so the emission peaks at 2.05 eV. Of that relaxation, 0.30 eV is the correction for the cell's size, mostly for the ions' polarisation beyond it. The motion and its forces are only those within the cell. By the forces that set off that motion, the phonons' mean energy is 48 meV, and so the Huang–Rhys factor is 16. That makes the band 0.45 eV wide at half its height in the cold, and 0.53 eV at 300 K. The two states' parabolas cross 1.4 eV up, which is the classical barrier to capture without light. Any error in HSE06's gap passes into these energies.", "At a charge of +3 at least one starting structure didn't settle, or rearranged the whole cell, and is left out.", "These further numbers aren't settled. A state at a charge of +3 isn't counted, since the whole cell rearranged. If it is counted, then by r²SCAN+rVV10's own states, at +3, +2, +1, 0 and −1, (+3/+2) lies 0.30 eV above the valence-band top.", "The remaining notes are on the crystal's structure and ground state.", "The crystal lies 11 meV per atom above another structure of this formula, a measured one (COD 1530871) in space group P4_32_12, whose strongest bonds, judged by their lengths, form a three-dimensional network."]}, "run_times": {"this_property": ["Our DFT code, r²SCAN single point, 2 runs (6 atoms): 4 s (128 k-points) and 5 s (400 k-points) on 4 vCPUs (AMD EPYC).", "Our DFT code, r²SCAN single point with band energies, 3 runs (6 atoms, 128 k-points): from 5 s (bands at 58 k-points) to 10 s (bands at 180 k-points) on 4 vCPUs (AMD EPYC), summing to 20 s.", "Our DFT code, HSE06 single point with band energies (6 atoms, 75 k-points, bands at 4 k-points): 20 s on 16 vCPUs (AMD EPYC).", "Our DFT code, r²SCAN single point with band energies (6 atoms, 192 k-points, bands at 4 k-points): 8 s on 4 vCPUs (AMD EPYC).", "Our DFT code, r²SCAN DFPT Γ-point phonons, permittivity and Born charges with their ground state (6 atoms, 128 k-points, further k-points of its own for the field's response): 16 s on 16 vCPUs (AMD EPYC).", "pydefect, finite-size charge corrections, 18 runs: 2 to 3 s each on 4 vCPUs (AMD EPYC), summing to 51 s.", "Its runs, timed or not, include those on the perfect crystal, and any on an element, but not those behind its hull of competing phases."]}}